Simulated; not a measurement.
{"formula": "LaRhH4", "space_group": "Immm", "property": "band gap", "method": {"name": "HSE06, without phonons or spin–orbit coupling, but for the values that name the coupling", "program": "dft", "known_error": "In our tests on 13 compounds of Ru, Rh or Os without moments, to which it gave under 2.3 eV, HSE06's gap was always wider than the measured one, by 0.35 eV on average."}, "notes": ["HSE06's band edges were sought on its k-mesh, at points where the ground state's bands lie at or near their edges, and where its own levels pointed to a narrower gap. So a place that symmetry doesn't fix is usually taken from those bands, and is only rough.", "Coordinates of k are in the reciprocal axes of the conventional cell."], "values": {"band_gap_eV": 1.08, "gap_type": "indirect", "valence_top_at": "zone-boundary point k = (0.5, 0, 0.5)", "conduction_bottom_at": "near k = (0.55, 0, 0)", "least_direct_gap_eV": 1.19, "least_direct_gap_at": "near k = (0.55, 0, 0)", "band_gap_with_spin_orbit_eV": 1.06}, "structure": {"cell": {"a": 4.13, "b": 4.635, "c": 6.894}, "sites": [["La", "2a", 0, 0, 0], ["Rh", "2c", 0.5, 0.5, 0], ["H", "8l", 0, 0.2575, 0.3336]], "relaxed_in": "r²SCAN", "starting_structure": "a calculated one from the Alexandria database"}, "ground_state": {"method": "r²SCAN", "program": "dft", "energy_above_hull_meV_per_atom": 0, "band_gap_eV": 0.71, "magnetic_order": "none"}, "notes_on_the_results": {"notes": ["The gap with spin–orbit coupling is HSE06's, less the 0.02 eV that the coupling takes from the gap in r²SCAN on this structure."]}, "run_times": {"this_property": ["HSE06 single point with band energies (6 atoms, 245 k-points, bands at 4 k-points): 16 s on 16 vCPUs (Intel Xeon).", "HSE06 single point (6 atoms, 245 k-points): 13 s on 16 vCPUs (Intel Xeon).", "r²SCAN+SOC single point with band energies (6 atoms, 240 k-points, with a search for the band edges over many further k-points): 18 s on 16 vCPUs (Intel Xeon).", "Together these used 13 vCPU-minutes.", "Of these, the runs added for a study of the band edges with spin–orbit coupling (methods run: r²SCAN+SOC) used 4.8 vCPU-minutes.", "A calculation may also rest on runs that weren't added for it."]}}